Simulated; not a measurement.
{"step": "Ta(CH3)3Cl2* → Ta(CH3)2Cl2* + CH3*", "face": "Al₃Ta(110)", "about": "Part of a network of reactions for the thermal atomic layer deposition of Al3Ta on itself. The slab was cut from the crystal at rev-vdW-DF2's lattice (a = 3.846, c = 8.550 Å), and is 8.1 Å thick, with its lowest 57% of atoms held and Al outermost. In rev-vdW-DF2 it had the lowest surface energy of 23 endings of 9 low-index faces that aren't polar, each in its smallest cell, at chemical potentials midway between those of the film's equilibria with its two neighbouring solids. In rev-vdW-DF2's tests of this slab with Cl, CO and an adatom, a finer k-mesh than the energies' moved an energy of adsorption by up to 0.01 eV (0.7%), a wider cell (where the site was the same) by 0.01 eV (0.6%), and more held layers by 0.04 eV (2.3%), where the percentages are of those energies' mean size.", "method": "Plane-wave PAW DFT in our DFT code. rev-vdW-DF2 made the structures and vibrations, from starts that learned potentials proposed, and r²SCAN+rVV10, optB88-vdW and RPBE are single points on those structures. optB88-vdW is close kin to rev-vdW-DF2, so their agreement shows little, and RPBE has no dispersion, so it binds large fragments too weakly. A star marks what is adsorbed. Each fragment is alone in its cell on a clean face, where a film that grows is crowded and rough. Energies are electronic, with no zero-point energy unless they say so. The slab is Al66Ta18, with its lowest 48 atoms held, in a cell of 1.40 nm² by 27.5 Å, with a dipole correction. Its k-mesh is 2×2 shifted for structures and 3×3 for energies, which are extrapolated from a Gaussian smearing of 0.2 eV. Each energy had a search for lower electronic states. rev-vdW-DF2's also tested for a magnet, and the other methods have spin only where it found one. Wavenumbers are with the slab held still, so by the reduced mass the stretch of a bond to one of its atoms is too low, by up to about half where that atom is much the lighter. Reactants and products are each at their lowest found, and apart, from runs that aren't among those timed here. For a metal complex that any cycle doses, a whole silane, H2, O2, O3 and N2O, that is only among the forms in which it lands from the gas. Free molecules and solids were relaxed in rev-vdW-DF2 too, in cells and meshes of their own, and each method has one cutoff for them and the slab. Atoms count as bonded within 1.22 times the sum of their covalent radii plus 0.1 Å, and hollows of different stacking aren't told apart.", "search": "The learned potential PET-MAD began 18 scans and 40 guesses with the bonds half made, and refined the lowest, which it also tried at 24 other places. Another learned potential climbed from 32 copies of the lowest tops. DFT tried 2 of the lowest paths, and a lower one may exist. Moves between sites and conformers are taken to be faster than the step. One calculator jumped between all these structures, which is the likely cause of any warning on its trajectory's energy.", "known_errors": ["Against 15 barriers of small molecules on Ru, Rh, Ir and NiAl, derived from measurements (three are those of functionals that match molecular beams, one of them RPBE), the mean absolute error was 0.41 eV (46% of the mean size) in rev-vdW-DF2, 0.50 (55%) in r²SCAN+rVV10, 0.35 (39%) in optB88-vdW and 0.16 (18%) in RPBE. On average rev-vdW-DF2 put the 7 from the gas 0.56 eV (77%) too low, the 5 splittings on the surface 0.29 eV (31%) too low and the 3 recombinations 0.28 eV (22%) too high. In rev-vdW-DF2, 29 differences between them of over 0.2 eV (0.87 on average) were 58% off, and 86% had the right sign. So rev-vdW-DF2 missed our pass mark (0.2 eV and 25%, with differences under 50% off and 85% right in sign). RPBE met it. Trends between faces are barely tested. No measured case had a halogen, a precursor or a large ligand, or was on Mo or a silicide.", "In all 26 whole reactions that were checked against tabulated enthalpies (of metal halides, carbonyls and RuO₄), all four methods put the way from the gaseous precursor to the film too far uphill, by a mean 1.6 to 1.9 eV a molecule (47% to 57% of the mean size). Their spread doesn't show this error, and how it's shared among the steps is unknown.", "A random 162 steps were searched again on PET-MAD alone, about three times as hard and from another seed. In rev-vdW-DF2 its top was over 0.1 eV lower (about 14% of a typical barrier) in 24, and that much higher in 11. Only 10 of the lower ones were converged saddles that lead to the products, and those were at most 0.5 eV lower.", "As a test of the program alone, VASP made r²SCAN+rVV10 single points on the same structures for 1099 steps of smaller fragments without spin. Its barriers differed from our DFT code's by a mean 0.004 eV (0.6% of their mean size), and by at most 0.03."], "outcome": "The top is a saddle that was converged on DFT's forces, with a negative curvature along its mode. DFT relaxations from its two sides gave the structures before and after it. Those could stop at 0.05 eV/Å, so either may be a shelf and no true minimum. It's the highest point of a path of several stages, not all of which DFT followed. The reactants are still whole on both sides of this saddle, so it only changes how they're bound. ", "top_above_the_reactants_eV": {"rev-vdW-DF2": 0.34, "r²SCAN+rVV10": 0.39, "optB88-vdW": 0.38, "RPBE": 0.87, "range": "0.53 eV, 107% of their mean size (0.05 eV without RPBE)"}, "top_above_the_free_molecule_eV": {"rev-vdW-DF2": -0.23, "r²SCAN+rVV10": -0.17, "optB88-vdW": -0.28, "RPBE": 1.06, "range": "1.34 eV, 308% of their mean size (0.11 eV without RPBE)", "signs": "differ, but only by RPBE's"}, "reaction_energy_eV": {"rev-vdW-DF2": -1.88, "r²SCAN+rVV10": -1.87, "optB88-vdW": -1.75, "RPBE": -1.17, "range": "0.71 eV, 43% of their mean size (0.13 eV without RPBE)", "signs": "agree"}, "rates": {"about": "By transition-state theory, at kT/h over the highest in free energy of the top and the two sides, with no tunnelling, diffusion or count of equivalent paths. Where two fragments meet, a constant is per site, and is to be multiplied by both coverages. The adsorbate's atoms vibrate harmonically on a rigid slab, with imaginary modes and those under 50 cm⁻¹ raised to that, which understates the entropy of what is loosely bound.", "°C": [200, 300, 400], "forward": {"rev-vdW-DF2_zero_point_change_to_the_top_eV": 0.01, "rev-vdW-DF2_prefactor_over_the_top_at_300_°C_per_s": "3.6e+10", "log10_rate_constant_per_s": {"rev-vdW-DF2": [6.9, 7.5, 7.9], "r²SCAN+rVV10": [6.3, 7.0, 7.5], "optB88-vdW": [6.4, 7.1, 7.6], "RPBE": [1.2, 2.8, 3.9], "range": [5.7, 4.7, 4.0], "range_without_RPBE": [0.6, 0.5, 0.4]}}, "backward": {"rev-vdW-DF2_zero_point_change_to_the_top_eV": 0.0, "rev-vdW-DF2_prefactor_over_the_top_at_300_°C_per_s": "2.1e+12", "log10_rate_constant_per_s": {"rev-vdW-DF2": [-11.2, -7.1, -4.2], "r²SCAN+rVV10": [-11.7, -7.5, -4.5], "optB88-vdW": [-10.3, -6.4, -3.6], "RPBE": [-9.4, -5.6, -2.9], "range": [2.3, 1.9, 1.6], "range_without_RPBE": [1.4, 1.1, 0.9]}}, "from_the_gas": {"about": "Of an ideal gas that is trapped at every collision, and then either leaves or takes this step, on 15 sites a nm².", "collisions_per_site_and_s_at_10_Pa": [4700.0, 4300.0, 3900.0], "log10_chance_per_collision": {"rev-vdW-DF2": [-4.4, -4.6, -4.8], "r²SCAN+rVV10": [-5.0, -5.1, -5.2], "optB88-vdW": [-3.8, -4.1, -4.4], "RPBE": [-18.1, -16.0, -14.5], "range": [14.3, 11.9, 10.1], "range_without_RPBE": [1.2, 1.0, 0.8]}}}, "in_rev-vdW-DF2": {"apart": {"Ta(CH3)3Cl2*": "Cl to 1 Al", "Ta(CH3)2Cl2*": "Ta to 4 Al and 1 Ta; C to 1 Al (×2); Cl to 1 Al (×2)", "CH3*": "C to 1 Al"}, "along_the_path": {"before": {"eV_against_the_top_on_the_structures_mesh": -0.33, "parting_Ta1–C6_Å": 2.14, "bonded": "Cl to 1 Al"}, "top": {"eV_against_the_top_on_the_structures_mesh": 0.0, "parting_Ta1–C6_Å": 2.34, "bonded": "Ta to 2 Al; C to 1 Al; Cl to 1 Al"}, "after": {"eV_against_the_top_on_the_structures_mesh": -0.88, "parting_Ta1–C6_Å": 2.43, "bonded": "Ta to 5 Al; C to 1 Al (×2); H to 1 Al; Cl to 1 Al (×2)"}}, "at_the_top": {"bonds_to_the_slab_Å": {"Ta1–Al(s)": [2.85, 3.33], "C6–Al(s)": [2.24], "Cl15–Al(s)": [2.35]}, "own_bonds_Å": {"Ta1–C2": 2.17, "Ta1–C6": 2.34, "Ta1–C10": 2.17, "Ta1–Cl14": 2.31, "Ta1–Cl15": 2.61}, "bader_charge_e": -0.98, "bader_charges_e": {"Ta1": 1.91, "C2": -0.49, "C6": -0.72, "C10": -0.4, "Cl14": -0.59, "Cl15": -0.77}, "work_function_eV": {"clean": 4.01, "with_it": 4.13}, "largest_move_of_a_slab_atom_Å": 0.23, "wavenumbers_cm-1": "44i 21 60 63 88 89 113 120 135 174 184 207 219 246 251 268 302 342 349 396 492 503 539 591 614 665 679 1130 1169 1179 1344 1349 1369 1371 1379 1389 2855 2867 2908 2920 2923 2989 3008 3028 3032", "structure_Å": "Ta1 0.00 0.00 2.60; C2 1.66 1.39 2.62; H3 1.32 2.43 2.42; H4 2.57 1.18 2.05; H5 1.93 1.36 3.70; C6 -1.16 -2.01 2.29; H7 -1.97 -1.62 2.93; H8 -0.48 -2.64 2.88; H9 -1.66 -2.72 1.61; C10 0.01 -0.70 4.65; H11 0.47 -1.68 4.83; H12 0.56 0.05 5.24; H13 -1.02 -0.72 5.04; Cl14 -1.60 1.58 3.12; Cl15 2.07 -1.59 2.52; Al(s) -0.77 -1.32 0.20; Al(s) 1.92 -1.27 0.20"}}, "notes": ["Ta(CH3)3Cl2* is taken as it lands from the gas, with no full bond from its Ta to the slab. A form with one may be much lower, and may be the one in which it lands on another face.", "In RPBE the reactant lies above the free molecule at this structure, so that method's rates here mean little."], "run_times": ["a search for a fragment's poses with the learned potential PET-MAD (99 atoms): 643 s on 16 vCPUs (AMD EPYC).", "a search for a step's saddles with the learned potential PET-MAD (99 atoms): 2,497 s on 16 vCPUs (AMD EPYC).", "rev-vdW-DF2 search for a saddle and its ends in our DFT code, with the learned potential PET-MAD choosing the steps (99 atoms): 10,577 s on 16 vCPUs (Intel Xeon).", "rev-vdW-DF2 relaxation of a slab in our DFT code (84 atoms): 35 s on 16 vCPUs (AMD EPYC).", "rev-vdW-DF2 single point on a slab in our DFT code, with a search for lower electronic states, 3 runs (84 to 99 atoms): 17 to 315 s each on 16 vCPUs (AMD EPYC).", "r²SCAN+rVV10 single point on a slab in our DFT code, with a search for lower electronic states, 2 runs (84 to 99 atoms): 101 to 264 s each on 16 vCPUs (AMD EPYC, Intel Xeon).", "optB88-vdW single point on a slab in our DFT code, with a search for lower electronic states, 2 runs (84 to 99 atoms): 38 to 62 s each on 16 vCPUs (AMD EPYC).", "RPBE single point on a slab in our DFT code, with a search for lower electronic states, 2 runs (84 to 99 atoms): 43 to 65 s each on 16 vCPUs (AMD EPYC, Intel Xeon).", "searches for saddles and their ends with a learned potential, and not DFT (99 atoms): 8 s on one shared H100.", "rev-vdW-DF2 force constants of an adsorbate by finite differences in our DFT code, 3 runs (99 atoms): 497 to 1,436 s each on 16 vCPUs (AMD EPYC, Intel Xeon)."]}